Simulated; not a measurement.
{"formula": "Ba3Zr2O7", "space_group": "I4/mmm", "property": "point defect", "of": {"defect": "Cl on O's site", "site": ["O", "4e", 0, 0, 0.307]}, "method": {"name": "r²SCAN supercell at one k-point, searched from several starting structures in PBEsol, relaxed in VASP, given its energies by single points in our DFT code, corrected for its size, and set against HSE06's band edges", "program": "VASP 6.6.1 for the supercells' structures, with our DFT code for their energies, our DFT code for the band edges and the permittivity, and pydefect 0.10.1 for the correction", "known_error": "Twenty donors' levels were 0.15 eV from measured ones on average, but the seven deeper than 0.1 eV were 0.4 off and the worst 1.4; formation energies were 0.5 eV off for Schottky and Frenkel pairs, nearly all in halides, and a like calculation of neutral oxygen vacancies was 0.8 eV off. All those tests but the oxygen vacancies' had VASP's energies for the supercells, and not our DFT code's. The cells weren't relaxed again in our DFT code, which would usually change the energies only slightly."}, "notes": ["Charges from +1 to −1 were calculated, in a supercell of 108 atoms whose images lie 12.6 Å apart. There, at one mean-value k-point, away from Γ, VASP relaxed nine defect structures with PBEsol, and then, with r²SCAN, the best at each charge that the defect held. A relaxation stops, often at its first step in the second functional, once it is predicted to gain under 4 meV more in the first or 8 meV in the second, and that gain is counted. One that runs out of steps may have up to 50 meV left. The size correction (after Kumagai and Oba) uses a static permittivity of 24 to 45 by axis. Of three sites it is on the one that is lowest at a charge of +1, by 0.83 and 1.86 eV in PBEsol. Its other charges were started only there, and on another site its levels may differ.", "The remaining notes are on the crystal's structure and ground state.", "The gap in r²SCAN is typically 20 to 30% too narrow, by our tests."], "caution": "Some of these results are doubtful; see the notes after them.", "values": {"host_band_gap_eV": 4.68, "stable_charges": [1, 0], "further_charges_may_be_stable": true, "transition_levels": [{"charges": "+1/0", "above_valence_band_eV": 4.68, "below_conduction_band_eV": 0.0, "kind": "shallow donor"}], "formation_energy_with_fermi_level_at_valence_band_top_eV": {"+1": -2.68, "0": 2.0}, "formation_energy_with_fermi_level_in_mid_gap_eV": -0.34, "growth_for_these_energies": {"favours_the_defect": "most", "chemical_potentials_from_elements_at_0_K_eV": {"Cl": -4.52, "O": -5.7}, "in_equilibrium_with": ["elemental Ba", "solid Ba₄Zr₃O₁₀ from Alexandria", "solid Ba₄OCl₆ from the Materials Project"]}}, "structure": {"cell": {"a": 4.204, "c": 21.853}, "sites": [["Ba", "2a", 0, 0, 0], ["Ba", "4e", 0, 0, 0.186], ["Zr", "4e", 0, 0, 0.4027], ["O", "2b", 0, 0, 0.5], ["O", "4e", 0, 0, 0.307], ["O", "8g", 0, 0.5, 0.0962]], "relaxed_in": "r²SCAN", "starting_structure": "a calculated one from the Materials Project"}, "ground_state": {"method": "r²SCAN", "program": "our DFT code", "energy_above_hull_meV_per_atom": 0, "magnetic_order": "none"}, "notes_on_the_results": {"notes": ["Aligned by the mean electrostatic potential, HSE06's valence-band top lies 0.72 eV below r²SCAN's, and its conduction-band bottom 0.28 eV above r²SCAN's, whose gap is 3.69 eV with the supercell's settings. Unless it is said below, a deep level stays put while those edges move, so its depth changes by that edge's shift.", "The formation energies and levels are from single points in our DFT code with r²SCAN, at the same k-point, on the structures that VASP relaxed: the perfect cell's and the defect's at a charge of +1. The elements' energies are our DFT code's too, as the chemical potentials are. The structures, the spins, the orbitals that decide which states count and the band masses are VASP's. So are r²SCAN's own gap and band edges above.", "The level (+1/0) is shallow: no deeper state of its electron was found by a search that began in PBEsol, and a hydrogen-like model with a calculated band mass of 0.54 free-electron masses binds it by under 0.01 eV.", "At a charge of +1, it has 1 Zr at 2.60 Å, 5 Ba at 2.77 to 3.12 Å and 4 O at 3.12 Å, where O had 1 Zr at 2.09 Å, 5 Ba at 2.64 to 2.98 Å and 4 O at 2.98 Å.", "At a charge of −1 the extra electrons spread widely from each of the search's usual starting structures that settled in PBEsol, whose conduction band lies too low. So two distorted starting structures were relaxed again at a k-point where that band lies 0.42 eV higher. None gave a settled structure with those electrons localised in the gap. A DX centre isn't ruled out.", "Cl₂ and O₂ are taken as no richer than at 1000 K and 1 bar, and all else is at 0 K. With the Fermi level less than 2.68 eV above the valence-band top its energy is below zero, so it would form until it had pushed the Fermi level back. The supercell's shape and volume were held, and the strain around this Cl reaches its images, so the formation energies may be too high or too low.", "Only the nearest neighbours are listed, so longer bonds may be left out. HSE06 often makes so wide a gap too narrow, by a few tenths of an eV or, in the widest, by over 2 eV, so levels may lie further from one edge or both than is given, and one just inside the true gap may be missed. The edges' error also passes into the formation energies of charged states, and of those with a shallow or localised carrier."]}, "run_times": {"this_property": ["Our DFT code, r²SCAN single point, 3 runs: from 7 s (12 atoms, 64 k-points) to 93 s (108 atoms, 1 k-point, charged cell) on 4 vCPUs (Intel Xeon), summing to 2.6 min.", "Our DFT code, HSE06 single point with band energies (12 atoms, 25 k-points, bands at 5 k-points): 49 s on 16 vCPUs (AMD EPYC).", "Our DFT code, r²SCAN single point with band energies (12 atoms, 147 k-points, bands at 4 k-points): 11 s on 4 vCPUs (AMD EPYC).", "Our DFT code, r²SCAN DFPT Γ-point phonons, permittivity and Born charges with their ground state (12 atoms, 64 k-points, further k-points of its own for the field's response): 58 s on 4 vCPUs (AMD EPYC).", "pydefect, finite-size charge corrections, 9 runs: 2 to 4 s each on 4 vCPUs, summing to 22 s.", "Its runs, timed or not, include those on the perfect crystal, and any on an element, but not those behind its hull of competing phases."]}}